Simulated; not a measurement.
{"formula": "RhIr4Al5", "space_group": "P4/mmm", "property": "electric field gradients and quadrupole couplings", "method": {"name": "r²SCAN", "program": "dft", "known_error": "These runs use's own PAW data, which differ from the ground state's."}, "notes": ["The gradients are for atoms at rest. Vzz is the tensor's principal value of largest size. A coupling is the size of eQVzz/h, for the isotope's tabulated quadrupole moment Q (Stone, IAEA, INDC(NDS)-0833, 2021). A site's number counts its element's sites in the structure's order.", "Spin–orbit coupling is left out, which can move the gradients at and beside Ir. In our tests it moved some heavy elements' by next to nothing, and Bi's in Bi₂Se₃ by over half."], "caution": "Some of these results are doubtful; see the notes after them.", "structure": {"cell": {"a": 2.988, "c": 14.959}, "sites": [["Rh", "1a", 0, 0, 0], ["Ir", "2g", 0, 0, 0.1993], ["Ir", "2g", 0, 0, 0.3998], ["Al", "1d", 0.5, 0.5, 0.5], ["Al", "2h", 0.5, 0.5, 0.098], ["Al", "2h", 0.5, 0.5, 0.2991]], "relaxed_in": "r²SCAN", "starting_structure": "a calculated one from the Open Quantum Materials Database"}, "values": {"sites": {"Rh": {"Vzz_1e21_V_per_m2": 0.97, "asymmetry": 0.0}, "Ir1": {"Vzz_1e21_V_per_m2": -1.05, "asymmetry": 0.0, "Vzz_axis": "along c", "isotope": "191Ir", "quadrupole_coupling_size_MHz": 20.7, "highest_NQR_line_MHz": 10.3}, "Ir2": {"Vzz_1e21_V_per_m2": 0.48, "asymmetry": 0.0, "Vzz_axis": "along c", "isotope": "191Ir", "quadrupole_coupling_size_MHz": 9.47, "highest_NQR_line_MHz": 4.73}, "Al1": {"Vzz_1e21_V_per_m2": 0.01}, "Al2": {"Vzz_1e21_V_per_m2": -0.03}, "Al3": {"Vzz_1e21_V_per_m2": 0.01}}}, "ground_state": {"method": "r²SCAN", "program": "dft", "energy_above_hull_meV_per_atom": 0, "magnetic_order": "none"}, "notes_on_the_results": {"notes": ["By Löwdin's projections in the DFT code, Ir1's d orbitals hold 8.19 electrons, and dxy + dx²−y² − (dxz + dyz)/2 − dz² is −0.02, with z along the axis of Vzz; Ir2's d orbitals hold 8.20 electrons, and dxy + dx²−y² − (dxz + dyz)/2 − dz² is 0.00, with z along the axis of Vzz. These counts move charge from anions to cations, so they compare only between sites with like neighbours, and to about 0.03 electron. A positive imbalance makes Vzz more positive, but uneven p orbitals, which aren't counted, often outweigh it.", "The gradient at Ir1 and Ir2 is less sure than the known error says.", "At Rh, Al1, Al2 and Al3, a coarser mesh of k-points may change the gradient by up to a quarter, or by 0.04 × 10²¹ V/m² where it is small.", "At Al1 the asymmetry comes out as 0.00, and 27Al's coupling and highest NQR line as 0.05 and 0.015 MHz. Only Vzz is given as a value, and it shows only that the gradient is near zero, since in a metal so small a one may be mostly the k-mesh's noise.", "At Al2 the asymmetry comes out as 0.00, and 27Al's coupling and highest NQR line as 0.117 and 0.035 MHz. Only Vzz is given as a value, and it shows only that the gradient is near zero, since in a metal so small a one may be mostly the k-mesh's noise.", "At Al3 the asymmetry comes out as 0.00, and 27Al's coupling and highest NQR line as 0.022 and 0.007 MHz. Only Vzz is given as a value, and it shows only that the gradient is near zero, since in a metal so small a one may be mostly the k-mesh's noise."]}, "run_times": {"this_property": ["r²SCAN single point with electric field gradients (10 atoms, 2,888 k-points): 40 s on 4 vCPUs (AMD EPYC).", "r²SCAN single point with electric field gradients on a coarser k-mesh as a check (10 atoms, 1,350 k-points): 21 s on 4 vCPUs (Intel Xeon).", "r²SCAN single point (10 atoms, 676 k-points): 15 s on 4 vCPUs (AMD EPYC).", "Together these used 5.1 vCPU-minutes."]}}